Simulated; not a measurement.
{"formula": "MgCd4Se5", "space_group": "R3m", "property": "effective masses", "method": {"name": "r²SCAN+rVV10 without spin–orbit coupling or phonons, as the bare bands' conductivity masses, averaged over each edge's carriers at 300 K", "program": "The DFT code and BoltzTraP2 26.3.1", "known_error": "In our tests against HSE06 with spin–orbit coupling, r²SCAN's mean masses were 8% off for the electrons of 12 semiconductors and 13% off for the holes of nine, which were mostly too light."}, "notes": ["A carrier's mass is the harmonic mean over directions.", "The distance to the next band is the least at one k-point, among the states within 0.1 eV of the edge.", "Spin–orbit coupling splits a degenerate valence top, and can make the holes' density-of-states mass lighter.", "The remaining notes are on the crystal's structure and ground state.", "The gap in r²SCAN+rVV10 is typically 20 to 30% too narrow, by our tests."], "structure": {"cell": {"a": 4.291, "c": 52.52}, "sites": [["Mg", "3a", 0, 0, 0], ["Cd", "3a", 0, 0, 0.1998], ["Cd", "3a", 0, 0, 0.3981], ["Cd", "3a", 0, 0, 0.6005], ["Cd", "3a", 0, 0, 0.7991], ["Se", "3a", 0, 0, 0.1495], ["Se", "3a", 0, 0, 0.3477], ["Se", "3a", 0, 0, 0.5503], ["Se", "3a", 0, 0, 0.7488], ["Se", "3a", 0, 0, 0.9512]], "relaxed_in": "r²SCAN+rVV10", "starting_structure": "a calculated one from the Alexandria database"}, "values": {"electron_mass_mₑ": 0.13, "electron_masses_by_direction_mₑ": {"in the ab plane": 0.12, "along c": 0.14}, "electron_density_of_states_mass_mₑ": 0.12, "effective_density_of_conduction_states_at_300_K_per_cm3": 1.1e+18, "conduction_bottom_at": "Γ", "distance_to_the_next_conduction_band_eV": 1.12, "hole_mass_mₑ": 1.1, "hole_masses_by_direction_mₑ": {"in the ab plane": 0.75, "along c": 12}, "hole_density_of_states_mass_mₑ": 2.0, "effective_density_of_valence_states_at_300_K_per_cm3": 7e+19, "valence_top_at": "Γ", "distance_to_the_next_valence_band_eV": 0.0}, "ground_state": {"method": "r²SCAN+rVV10", "program": "dft", "energy_above_hull_meV_per_atom": 7, "magnetic_order": "none"}, "notes_on_the_results": {"notes": ["Two bands meet at the valence top."]}, "run_times": {"this_property": ["r²SCAN+rVV10 single point with band energies (10 atoms, 49 k-points, bands at 28 k-points): 29 s on 4 vCPUs (AMD EPYC).", "r²SCAN+rVV10 single point with band energies, 5 runs (10 atoms, 49 k-points): from 15 s (bands at 85 k-points) to 54 s (bands at 320 k-points) on 16 vCPUs (AMD EPYC), summing to 2.9 min.", "BoltzTraP2, band interpolation and Boltzmann transport (10 atoms, 8 bands, 387 irreducible k-points): 10 s on 4 vCPUs (AMD EPYC).", "Together these used 49 vCPU-minutes."]}}